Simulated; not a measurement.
{"formula": "V3O5F3", "space_group": "Cc", "property": "magnetic ordering temperature, exchange couplings and magnons", "method": {"name": "r²SCAN+U (U = 1 eV on V) fit to collinear orders' energies, with a classical Monte Carlo", "program": "The DFT code and UppASD 6.0.2", "known_error": "On oxides and fluorides with a U it was mostly too low, and came within a quarter of the measured ordering temperature for 7 of 9 in our first test but only 1 of 11 in a second, where it gave 0.1 to 2 times the measured one, and it was far too high for a ferromagnetic iodide."}, "notes": ["These values belong to the calculated collinear order, which may well not be the real one, and another order would have others.", "The couplings are from the energies of collinear orders, with the relaxed crystal held. 13 runs were made, in cells of up to 44 atoms. The k-meshes have 36 to 80 points.", "The Curie–Weiss temperature is much rougher than an ordering temperature, and can have the wrong sign where couplings compete.", "A coupling's neighbours are the number of such pairs that an atom of its first site has, on average.", "With the same couplings, quantum spins S would have mean-field and Curie–Weiss temperatures (S + 1)/S times as large as these classical ones.", "With a U the couplings and magnons may still be too strong. Classical spins order too low, which can hide that in the temperature.", "An element's sites are numbered as they come in the structure.", "The remaining notes are on the crystal's structure and ground state.", "r²SCAN+U can choose the wrong magnetic order, or give one to a crystal that really has none.", "A U can give moments to a compound with one d electron that really has none, as it does the metal SrVO₃, and VO₂, whose ions really pair."], "caution": "The crystal's structure or ground state is in some doubt; see the notes after the results.", "values": {"curie_temperature_K": 38, "mean_field_temperature_K": 180, "curie_weiss_temperature_K": 130, "model_keeps_the_order": true, "magnon_bandwidth_meV": 185, "spin_wave_stiffness_meV_Å2": 35, "exchange_stiffness_pJ_per_m": 0.23, "mean_spins_with_what_they_induce_μB": {"V1": 1.0, "V3": 1.0}, "chief_couplings": [{"pair": "V1–V1", "distance_Å": 2.92, "neighbours": 2, "J_meV": 20.0}, {"pair": "V1–V1", "distance_Å": 4.9, "neighbours": 2, "J_meV": 1.8}, {"pair": "V1–V3", "distance_Å": 3.53, "neighbours": 1, "J_meV": 9.2}, {"pair": "V1–V3", "distance_Å": 3.53, "neighbours": 1, "J_meV": 1.1}, {"pair": "V1–V3", "distance_Å": 3.53, "neighbours": 1, "J_meV": 0.44}, {"pair": "V1–V3", "distance_Å": 3.66, "neighbours": 1, "J_meV": 0.7}, {"pair": "V3–V3", "distance_Å": 4.46, "neighbours": 2, "J_meV": 0.22}]}, "structure": {"cell": {"a": 8.929, "b": 11.259, "c": 4.896, "beta": 90.89}, "sites": [["V", "4a", 0, 0.0711, 0], ["V", "4a", 0.0096, 0.4044, 0.5169], ["V", "4a", 0.2591, 0.1656, 0.5048], ["O", "4a", 0.1326, 0.0645, 0.6372], ["O", "4a", 0.1361, 0.3035, 0.6058], ["O", "4a", 0.3872, 0.1706, 0.8126], ["O", "4a", 0.3974, 0.073, 0.3171], ["O", "4a", 0.4019, 0.4527, 0.7761], ["F", "4a", 0.1177, 0.46, 0.2017], ["F", "4a", 0.1458, 0.1793, 0.151], ["F", "4a", 0.3854, 0.3032, 0.35]], "relaxed_in": "r²SCAN+U (U = 1 eV on V)", "starting_structure": "a calculated one from the Materials Project"}, "ground_state": {"method": "r²SCAN+U", "program": "dft", "energy_above_hull_meV_per_atom": 60, "magnetic_order": "ferromagnetic", "kind_of_order_is_decided_in_this_method": false}, "notes_on_the_results": {"notes": ["They are fitted to E = −Σ J e·e over pairs of unit vectors, so a positive J favours parallel spins. There are 7 couplings, out to 4.9 Å, which take in those of longer bonds. The fit has no separate term for one bond within that reach, at 4.90 Å, so its coupling is either missing or taken in by others. The fit misses the energies by 0.07 meV per spin, where those energies span 30 meV per spin.", "All of one atom's couplings add up to: V1 +55.1, V3 +11.9 meV.", "In the model this order is stable against every small turn, so no spiral, canting or other order lies lower.", "The magnons are from linear spin-wave theory without anisotropy. Their stiffness is the geometric mean of three principal values that run from 12 to 170 meV Å².", "The remaining notes are on the crystal's structure and ground state.", "Another structure of this formula, one from Alexandria in space group Cc too but with its atoms arranged differently, lies 13 meV per atom below the crystal.", "The magnetic order is undecided, since the lowest states are too close to rank with confidence.", "The gap depends on the order: in r²SCAN+U and on the same k-points, another state, with opposed spins and no net moment, has a gap that is 0.15 eV wider."]}, "run_times": {"this_property": ["r²SCAN+U single point, 13 runs (spin-polarised): from 21 s (22 atoms, 80 k-points) to 79 s (44 atoms, 36 k-points) on 16 vCPUs (AMD EPYC), summing to 10 min.", "UppASD, classical Heisenberg Monte Carlo temperature scan with the model's ground state and spin waves (4 spins and 14 couplings per cell, supercells of some thousands of spins): 28 s on 16 vCPUs (AMD EPYC).", "Together these used 2.9 vCPU-hours."]}}